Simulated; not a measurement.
{"formula": "LaNiRu2Ga4", "space_group": "R-3m", "property": "electric field gradients and quadrupole couplings", "method": {"name": "r²SCAN", "program": "our DFT code", "known_error": "In our tests on 74 crystals, 83 quadrupole couplings of various elements lay typically 10% from the measured ones, and within 25% four times in five, though small ones can be far off."}, "notes": ["The gradients are for atoms at rest. Vzz is the tensor's principal value of largest size. A coupling is the size of eQVzz/h, for the isotope's tabulated quadrupole moment Q (Stone, IAEA, INDC(NDS)-0833, 2021). A site's number counts its element's sites in the structure's order.", "The gradient at Ni is less sure than the known error says. In our repeats of gradients over 0.3 × 10²¹ V/m² that passed our other checks, our DFT code's and VASP's sizes differed by over a quarter at 17 of 48 sites of Ni and 12 of 44 of Ir, against 4% of all others."], "caution": "Some of these results are doubtful; see the notes after them.", "values": {"sites": {"La": {"Vzz_1e21_V_per_m2": 1.36, "asymmetry": 0.0, "isotope": "139La", "quadrupole_coupling_size_MHz": 6.76, "highest_NQR_line_MHz": 1.45}, "Ni": {"Vzz_1e21_V_per_m2": -0.74, "asymmetry": 0.0, "isotope": "61Ni", "quadrupole_coupling_size_MHz": 2.9, "highest_NQR_line_MHz": 1.45}, "Ru": {"Vzz_1e21_V_per_m2": null}, "Ga1": {"Vzz_1e21_V_per_m2": 1.86, "asymmetry": 0.0, "Vzz_axis": "along c (towards a neighbouring Ru)", "isotope": "69Ga", "quadrupole_coupling_size_MHz": 7.69, "highest_NQR_line_MHz": 3.85}, "Ga2": {"Vzz_1e21_V_per_m2": 1.07, "asymmetry": 0.0, "Vzz_axis": "along c (towards a neighbouring Ni)", "isotope": "69Ga", "quadrupole_coupling_size_MHz": 4.41, "highest_NQR_line_MHz": 2.21}}}, "structure": {"cell": {"a": 4.199, "c": 26.592}, "sites": [["La", "3a", 0, 0, 0], ["Ni", "3b", 0, 0, 0.5], ["Ru", "6c", 0, 0, 0.2277], ["Ga", "6c", 0, 0, 0.1323], ["Ga", "6c", 0, 0, 0.4075]], "relaxed_in": "r²SCAN", "starting_structure": "a calculated one from the Alexandria database"}, "ground_state": {"method": "r²SCAN", "program": "our DFT code", "energy_above_hull_meV_per_atom": 79, "magnetic_order": "none"}, "notes_on_the_results": {"notes": ["In 10²¹ V/m², Vzz comes out as +0.31 (asymmetry 0.00) at Ru. That isn't given as a value, since it changes much with the k-points.", "At Ga2, a coarser mesh of k-points changes the gradient by 9%.", "By Löwdin's projections, Ga1's p orbital along the axis of Vzz holds 0.70 electrons, and the two across it 0.75 each on average; Ga2's p orbital along the axis of Vzz holds 0.77 electrons, and the two across it 0.72 each on average. These counts move charge from anions to cations, so they compare only between sites with like neighbours, and to about 0.03 electron. In our tests an imbalance of under 0.2 electron followed the gradient poorly.", "At La and Ni, a coarser mesh of k-points may change the gradient by up to a quarter, or by 0.04 × 10²¹ V/m² where it is small."]}, "run_times": {"this_property": ["Our DFT code, r²SCAN single point with electric field gradients (8 atoms, 3,200 k-points): 16 s on 16 vCPUs (AMD EPYC).", "Our DFT code, r²SCAN single point with electric field gradients (8 atoms, 1,350 k-points): 25 s on 4 vCPUs (AMD EPYC).", "Our DFT code, r²SCAN single point (8 atoms, 722 k-points): 21 s on 4 vCPUs (AMD EPYC).", "Together these used 7.3 vCPU-minutes."]}}